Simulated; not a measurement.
{"formula": "CuAsTeO6", "space_group": "P-31c", "property": "relaxed structure and formation energy", "method": {"name": "r²SCAN+U (U = 3 eV on Cu)", "program": "dft", "known_error": "On oxides, oxysalts and halides of mono- and divalent Cu in our tests, each left out of the fit of its elements' energies, it missed measured formation enthalpies by 0.02 eV per atom on average. Its competing phases and elements may have used one too. Put on one zero, their energies agreed within 0.13 meV per atom in nine of ten, but about one magnetic run in fifty ended in another state."}, "notes": ["A learned potential took the relaxation's first steps, and DFT finished it. No distortion of lower symmetry was looked for, except any that an order of spins or orbitals brings, so the crystal may be unstable against one.", "The values with spin–orbit coupling rest on a further run, with no atom moved. All the others leave it out.", "The hull is built from a list of measured and predicted phases of these elements, in the same method. Most of those were relaxed by a learned potential and then loosely by DFT, which in a few left the potential's cell as it was.", "The energies of the metals with a U, and of O₂, F₂ and Cl₂, each have a shift that is fitted to measured formation enthalpies.", "Our list of phases has no other structure of this formula, so none was compared."], "caution": "Some of these results are doubtful; see the notes after them.", "structure": {"cell": {"a": 4.997, "c": 9.517}, "sites": [["Cu", "2b", 0, 0, 0], ["As", "2c", "1/3", "2/3", 0.25], ["Te", "2d", "2/3", "1/3", 0.25], ["O", "12i", 0.0139, 0.376, 0.1401]], "relaxed_in": "r²SCAN+U (U = 3 eV on Cu)", "before_relaxation": {"source": "a calculated one from the Alexandria database", "space_group": "P-31c", "cell": {"a": 5.089, "c": 9.431}, "sites": [["Cu", "2b", 0, 0, 0], ["As", "2c", "1/3", "2/3", 0.25], ["Te", "2d", "2/3", "1/3", 0.25], ["O", "12i", 0.0143, 0.3699, 0.1372]]}}, "values": {"formation_energy_eV_per_atom": -1.081, "energy_above_hull_meV_per_atom": 91, "band_gap_eV": 0.0, "states_at_fermi_level_per_eV_per_atom": 0.03, "unenhanced_sommerfeld_coefficient_mJ_per_K2_per_mol_of_atoms": 0.07, "density_g_per_cm3": 5.84, "volume_Å3_per_atom": 11.43, "magnetic_order": "none", "formation_energy_with_spin_orbit_eV_per_atom": -1.073, "band_gap_with_spin_orbit_eV": 0.0, "states_at_fermi_level_with_spin_orbit_per_eV_per_atom": 0.03, "dimensions_of_bonding": 3, "is_polar": false, "nearest_neighbours_Å": {"As–O": 1.85, "Te–O": 1.94, "Cu–O": 2.28}, "neighbours": {"Cu": "6 O at 2.28 Å [CuO₆ octahedron]", "As": "6 O at 1.85 Å [AsO₆ octahedron, angles 83 to 95°]", "Te": "6 O at 1.94 Å [TeO₆ octahedron, angles 79 to 95°]", "O": "1 As at 1.85 Å, 1 Te at 1.94 Å (As–O–Te 99°) and 1 Cu at 2.28 Å"}, "lowest_mixture_of_other_formulas": [{"formula": "Te2O5", "space_group": "P2_1", "share_of_atoms": 0.389, "formation_energy_eV_per_atom": -1.107, "structure_is_from": "the Materials Project"}, {"formula": "Cu3(AsO4)2", "space_group": "P2_1/c", "share_of_atoms": 0.361, "formation_energy_eV_per_atom": -1.177, "structure_is_from": "the Materials Project"}, {"formula": "CuAs2O6", "space_group": "C2/m", "share_of_atoms": 0.25, "formation_energy_eV_per_atom": -1.266, "structure_is_from": "Alexandria"}], "energy_above_that_mixture_meV_per_atom": 91}, "notes_on_the_results": {"notes": ["The states at the Fermi level are averaged over about 0.1 eV. Its bands overlap so little that this average may be what gives it most of them, so they and the Sommerfeld coefficient are only rough.", "Through its 6 O, Cu shares corners with 6 As and 6 Te. Through its 6 O, As shares edges with 3 Te, and corners with 6 Cu. Through its 6 O, Te shares edges with 3 As, and corners with 6 Cu.", "The formation energy is relative to Cu's fitted energy, black As (not its usual form), trigonal Te and O₂'s fitted energy.", "No lower state came from starting with parallel spins.", "Occupations of the d shells' natural orbitals, out of 1 for each spin, with U = 3 eV on Cu: Cu, 1.00, 0.99 × 2, 0.98 × 2 in both spins.", "Any gap is under 0.05 eV, as the valence and conduction bands touch or nearly do.", "With spin–orbit coupling it has no gap, as the valence and conduction bands touch. Without it there is none, as they touch.", "The crystal comes out as a metal with its U, which suits insulators: a U favours moments, and an order of charges or orbitals that would open a gap can be missed."]}, "run_times": {"relaxation_and_ground_state": ["The learned potential PET-MAD, first guess at the structure, which DFT may not use (18 atoms): 13 s on 4 vCPUs (AMD EPYC).", "r²SCAN+U single point, 2 runs (18 atoms): 13 s (48 k-points, spin-polarised) and 16 s (196 k-points, light settings) on 4 vCPUs (AMD EPYC).", "r²SCAN+U single point, 2 runs (18 atoms): 10 s (196 k-points, spin-polarised, light settings) and 13 s (600 k-points) on 16 vCPUs (AMD EPYC).", "r²SCAN+U relaxation (18 atoms, 256 k-points, 6 steps): 14 s on 16 vCPUs (AMD EPYC).", "r²SCAN+U single point (18 atoms, 196 k-points, spin-polarised, light settings): 10 s on 16 vCPUs (AMD EPYC).", "r²SCAN+U single point with band energies, 3 runs (18 atoms, 600 k-points): from 16 s (bands at 39 k-points) to 31 s (bands at 491 k-points) on 16 vCPUs (AMD EPYC), summing to 67 s.", "r²SCAN+U single point with density of states (18 atoms, 108 k-points, 864-point k-mesh for the density of states): 9 s on 16 vCPUs (AMD EPYC).", "r²SCAN+U+SOC single point with density of states (18 atoms, 108 k-points, 864-point k-mesh for the density of states): 2.2 min on 16 vCPUs (AMD EPYC).", "r²SCAN+U+SOC single point with band energies (18 atoms, 108 k-points, bands at 11 k-points): 58 s on 16 vCPUs (AMD EPYC).", "Together these used 87 vCPU-minutes."]}}